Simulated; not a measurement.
{"formula": "GeSi3", "space_group": "P-4m2", "property": "Raman spectrum", "method": {"name": "harmonic modes at Γ, from force constants, Born charges and Raman tensors by perturbation theory in r²SCAN, with Placzek's formula for a powder's areas at 532 nm and 300 K, off resonance", "program": "The DFT code, with our own scripts for the modes, their symmetries and their areas", "known_error": "In our tests on 40 insulators, half of 110 measured Raman lines were met within 1.4%, and nine in ten within 7%; the line of largest area was the one that is measured strongest in 8 of 10 crystals (whose spectra we took from memory), and no efficiency was set against a measured one."}, "notes": ["Strongest means of largest area. Widths aren't calculated, and a narrow line may stand taller.", "Polar modes are given at their transverse frequencies, with only the Raman area that is scattered within about 15 cm⁻¹ of those. Their longitudinal and oblique waves scatter at other frequencies, and are left out of the lines, the total and the shares."], "caution": "Some of these results are doubtful; see the notes after them.", "values": {"lines_allowed_by_symmetry": 6, "strongest_line_cm-1": 495, "strongest_line_percent_of_area": 30, "strongest_line_efficiency_1e-9_per_cm_per_sr": 2700, "total_efficiency_1e-9_per_cm_per_sr": 9200, "lines": [{"frequency_cm-1": 134, "symmetry": "E", "area_percent_of_strongest": "<1", "kinetic_energy_and_motion": "Si 71%, Ge 29%"}, {"frequency_cm-1": 310, "symmetry": "B2", "area_percent_of_strongest": 6, "kinetic_energy_and_motion": "Ge 51%, Si 49%"}, {"frequency_cm-1": 391, "symmetry": "E", "area_percent_of_strongest": 97, "kinetic_energy_and_motion": "Si 76%, Ge 24%; stretches Ge–Si"}, {"frequency_cm-1": 411, "symmetry": "A1", "area_percent_of_strongest": 41, "kinetic_energy_and_motion": "Si 100%"}, {"frequency_cm-1": 488, "symmetry": "B2", "area_percent_of_strongest": 92, "kinetic_energy_and_motion": "Si 97%; stretches Si–Si"}, {"frequency_cm-1": 495, "symmetry": "E", "area_percent_of_strongest": 100, "kinetic_energy_and_motion": "Si 98%; stretches Si–Si"}], "optical_modes_by_where_symmetry_allows_them": {"Raman": "A1", "Raman and infrared": "2B2 + 3E"}, "mean_electronic_permittivity": 12.33}, "structure": {"cell": {"a": 3.885, "c": 5.493}, "sites": [["Ge", "1a", 0, 0, 0], ["Si", "1c", 0.5, 0.5, 0.5], ["Si", "2g", 0, 0.5, 0.2549]], "relaxed_in": "r²SCAN", "starting_structure": "an ordered model of a disordered alloy, made by putting other elements into a structure from the Materials Project or the Crystallography Open Database and relaxing it with the learned potential PET-OMat"}, "ground_state": {"method": "r²SCAN", "program": "dft", "energy_above_hull_meV_per_atom": 8, "magnetic_order": "none"}, "notes_on_the_results": {"notes": ["The line at 391 cm⁻¹ is 97% as strong as the strongest, so a small error could make them change places.", "With a least direct gap of only 0.85 eV in r²SCAN, the Raman strengths are rough, and in our test a gap of 1.2 eV gave ZnO the wrong strongest line. They grow fast as a gap narrows, so any error in the gap shows in them, and a laser of 2.33 eV that is near the real gap, or above it, gives other strengths, by resonance.", "A separate calculation of its harmonic spectrum, by frozen waves, found no imaginary mode at its own wavevectors.", "The remaining notes are on the crystal's structure and ground state.", "At its size, the gap in r²SCAN is typically 20 to 40% too narrow, by our tests, and can be under half the real one."]}, "run_times": {"this_property": ["r²SCAN DFPT Γ-point phonons, permittivity and Born charges with their ground state (4 atoms, 256 k-points, 1,372-point k-mesh for the density and further k-points of its own for the field's response): 28 s on 4 vCPUs (AMD EPYC).", "r²SCAN DFPT Raman tensors and χ⁽²⁾ with their ground state (4 atoms, 180 k-points, 968-point k-mesh for the density and further k-points of its own for the field's response): 65 s on 16 vCPUs (AMD EPYC).", "Together these used 19 vCPU-minutes."]}}